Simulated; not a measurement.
{"formula": "Ba2AgZrTe5", "space_group": "Cmc2_1", "property": "Bader charges", "method": {"name": "r²SCAN+rVV10, with Bader's analysis of the density", "program": "our DFT code", "known_error": "In our tests on over 100 crystals, our DFT code's and VASP's mean charges of an element differed by 0.01 e in the median, and by about 0.3 e at most, in perchlorates, where our DFT code's match a calculation with all the electrons."}, "notes": ["Sites are numbered by element in the order of the structure's list, and are given only where an element's atoms differ by 0.05 e or more.", "A Bader charge is not an oxidation state: in a salt it's usually smaller, and in an alloy it also counts how the atoms share the space.", "Our own script averages the atoms' charges, and gives any maximum of the density on a bond between two like atoms of a non-metal or metalloid to those atoms.", "Electrons between the atoms, as in an electride, count as an atom's unless the density has a maximum there.", "The values leave out spin–orbit coupling."], "structure": {"cell": {"a": 4.409, "b": 19.884, "c": 13.715}, "sites": [["Ag", "4a", 0, 0.0668, 0], ["Ba", "4a", 0, 0.3771, 0.2661], ["Ba", "4a", 0, 0.38, 0.8986], ["Zr", "4a", 0, 0.3091, 0.5886], ["Te", "4a", 0, 0.0009, 0.3262], ["Te", "4a", 0, 0.161, 0.5831], ["Te", "4a", 0, 0.2012, 0.9416], ["Te", "4a", 0, 0.2003, 0.231], ["Te", "4a", 0, 0.4554, 0.6134]], "relaxed_in": "r²SCAN+rVV10", "starting_structure": "a calculated one from the Alexandria database"}, "values": {"mean_charges_e": {"Ag": 0.01, "Ba": 1.38, "Zr": 1.81, "Te": -0.92}, "charges_of_unlike_sites_e": {"Te1": -0.88, "Te2": -1.14, "Te3": -0.97, "Te4": -1.06, "Te5": -0.54}, "mean_basin_volumes_Å3": {"Ag": 22.9, "Ba": 27.7, "Zr": 15.8, "Te": 41.3}}, "ground_state": {"method": "r²SCAN+rVV10", "program": "our DFT code", "energy_above_hull_meV_per_atom": 67, "magnetic_order": "none"}, "run_times": {"this_property": ["Our DFT code, r²SCAN+rVV10 single point with Bader charges (18 atoms, 160 k-points): 74 s on 16 vCPUs (Intel Xeon)."]}}